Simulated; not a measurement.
{"formula": "Ca3Cu8Ag", "space_group": "R3m", "property": "optical response and colour of a metal", "method": {"name": "r²SCAN", "program": "dft", "known_error": "In our tests on 21 metals, its reflectance near 633 nm missed the measured one by 4 percentage points in the median, but by 19 to 28 in copper, TiN and AuAl₂, and in an earlier test by 38 in VN."}, "notes": ["The spectrum is that of independent particles, without local fields or spin–orbit coupling. The free electrons' damping isn't calculated, but taken as 0.1 eV. The transitions between bands are smeared by 0.1 eV, and their lifetimes, which would smooth peaks and dips, are left out.", "A reflectance is a flat surface's at normal incidence, and the colour is that of its mirror reflection in daylight. They and ε are means over polarisations. The film is free-standing and has that mean ε, and the sunlight is AM1.5G. The sphere is far smaller than the wavelength, and a value for a range is a mean over photon energy.", "r²SCAN puts the filled d bands of Cu too high, so any transitions from them begin too low, in a true metal by some tenths of an eV.", "The lowest plasmon is taken as the first energy at which ε₁ rises through zero with an ε₂ under 2, or under 5 if that zero is sharp. The strongest peak of energy loss can lie far higher. Over 8 eV ε₁ often grazes zero, so the plasmon can be many eV wide, and another zero could have counted. Its energy hasn't been tested against measurement."], "structure": {"cell": {"a": 5.137, "c": 25.201}, "sites": [["Ca", "3a", 0, 0, 0], ["Ca", "3a", 0, 0, 0.1294], ["Ca", "3a", 0, 0, 0.5141], ["Cu", "3a", 0, 0, 0.318], ["Cu", "3a", 0, 0, 0.8184], ["Cu", "9b", 0.1674, 0.8326, 0.4003], ["Cu", "9b", 0.1689, 0.8311, 0.9028], ["Ag", "3a", 0, 0, 0.6347]], "relaxed_in": "r²SCAN", "starting_structure": "a calculated one from the Alexandria database"}, "values": {"unscreened_plasma_energy_of_free_electrons_eV": 4.06, "least_unscreened_plasma_energy_over_polarisations_eV": 3.86, "polarisation_of_plasmon_and_onset": "along c", "lowest_plasmon_eV": 9.53, "interband_onset_eV": null, "reflectance_percent": {"450 nm": 54, "550 nm": 61, "633 nm": 66, "650 nm": 68}, "permittivity_at_633_nm": {"ε1": -9.0, "ε2": 9.6}, "interband_ε2": {"0.5 eV": 110, "0.75 eV": 54, "1 eV": 38, "1.25 eV": 20, "1.5 eV": 13, "2 eV": 9.5, "3 eV": 6.8, "5 eV": 4.4}, "plasmonic_quality_−ε1/ε2_at_633_nm": 0.94, "colour_CIELAB": {"L*": 82, "a*": 3, "b*": 7, "C*": 8}, "sunlight_absorbed_by_an_opaque_piece_percent": 28, "daylight_through_a_10_nm_film_percent": 40, "width_of_hyperbolic_range_eV": 0.0, "absorption_of_a_small_sphere_in_water_um2_per_um3": {"400 to 700 nm": 29, "700 to 1350 nm": 3.6}, "mean_interband_ε2_from_800_to_2500_nm": 41}, "ground_state": {"method": "r²SCAN", "program": "dft", "energy_above_hull_meV_per_atom": 70, "magnetic_order": "none"}, "notes_on_the_results": {"notes": ["The free electrons' plasma energy is 4.06 eV (3.9 across c and 4.4 along c). The plasmon is given for light polarised along c, where the crystal conducts best. With the transitions between bands, the lowest plasmon lies at 9.53 eV, where that polarisation's ε₁ rises through zero and ε₂, with the free electrons' part, is 1.4.", "For light polarised along c, the ε₂ of the transitions between bands is already over 1 at 0.3 eV, the lowest energy that is looked at, so no onset is given. A clear window, in which it stays under 1 just above the plasmon, is looked for only where the plasmon lies under 5 eV.", "The absorption of a small sphere of it in water has no strong, clear peak between 0.5 and 5 eV, but rises to 94 μm² per μm³ by 5 eV. The sphere's plasmon needs ε₁ near −3.5 and a small ε₂."]}, "run_times": {"this_property": ["r²SCAN single point with independent-particle optics (12 atoms, 338 k-points, 169-point k-mesh for the optics, 175 bands, k·p interpolation between the k-points): 3.6 min on 4 vCPUs (Intel Xeon)."]}}